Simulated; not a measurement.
{"material": "amorphous W₆₂Zr₂₁N₁₇", "family": "amorphous metals", "design": {"base": "W", "second": "Zr", "second_percent": 21, "third": "N", "third_percent": 17, "fourth": null, "fourth_percent": 0}, "nominal_atomic_percent": {"N": 17.0, "W": 62.0, "Zr": 21.0}, "method": "One cell of this glass, which learned potentials quenched from the melt and DFT then relaxed. One cell's values scatter about the glass's. Where there is nitrogen, springs keep its atoms from pairing while a cell is hot, so a real melt might lose that nitrogen as gas. So fast a quench leaves more disorder than a real glass has, and the composition may really crystallise or unmix. VASP then calculated the cells in r²SCAN at one k-point, without spin. A cell counts as relaxed if no force is over 0.15 eV/Å. For the moduli, our DFT code relaxed the atoms of this cell further, to a tolerance of 0.01 eV/Å, in r²SCAN at one k-point, at VASP's volume and with spin treated as in VASP. No atom moved by more than 0.08 Å. Our DFT code then relaxed the atoms again under each of six strains, at ±1%. A cell gives no moduli if an atom then moves by over 0.15 Å. One k-point is coarse for a metal, so a finer mesh could move the moduli either way. The moduli are Voigt's averages, an upper bound. Neighbours are counted within the mean of their solid-angle shells (but within 0.4 Å of the sum of their covalent radii for a pair with N), and their means are over the atoms. The mean bond length averages each kind of bond's median. The formation energy is from the elements' crystals and molecules, whose runs had their own cutoff and k-meshes, with no correction.", "check_against_measurements": {"summary": "Against measurements on amorphous metals, this method's mean error, and its root-mean-square error in a change, were: density 3% high and 9% (31 cases); Young's modulus 9% low and 17% (58 cases, and 2 with no value). Over amorphous materials of all sorts, they were 1% high and 2% for 50 bond lengths, and 1% high and 13% for 53 coordination numbers. No formation energy or thermal conductivity was compared. Magnetisations were compared almost only for alloys rich in Fe, Co and Ni. The spins start parallel, so a dilute alloy can keep a moment here and really be no ferromagnet, as Co₄₅Y₅₅ did, with 0.12 T. Moduli for which DFT relaxed the atoms under strain, as here, weren't compared with measurements. In those that were, a learned potential proposed how the atoms shift, which relaxes them less fully, and so gives stiffer values. So this record's method is probably further below measured moduli, on average, than that comparison shows.", "properties": {"density": {"bar": "missed, with an error in a change of 9%, against a bar of 5.5% and 80% for predicting no change", "least_change_taken_as_resolved": "10%"}, "Young's modulus": {"bar": "unchecked", "least_change_taken_as_resolved": "22%"}}}, "known_limit": "The mean bond length averages each kind of bond's median length, by their numbers. So it isn't a true mean, and can't show a tail of long bonds.", "atoms_in_the_cell": {"N": 16, "W": 61, "Zr": 21}, "density_g_per_cm3": 14.032, "youngs_modulus_gpa": 146.841, "mean_coordination": 11.286, "mean_bond_length_angstrom": 2.85, "formation_energy_ev_per_atom": -0.032, "bulk_modulus_gpa": 201.072, "shear_modulus_gpa": 53.269, "failures": [], "structure_from_the_learned_potential": {"cubic_cell_side_angstrom": 11.67, "positions_angstrom": {"N": [[0.07, 11.58, 7.991], [2.844, 7.57, 6.147], [4.749, 5.985, 4.627], [10.627, 8.067, 8.244], [3.609, 9.098, 3.637], [0.989, 7.26, 9.846], [9.226, 4.533, 2.825], [0.85, 9.07, 2.98], [6.929, 8.009, 1.129], [2.483, 5.801, 2.74], [7.046, 7.613, 4.266], [2.977, 0.576, 2.944], [10.625, 6.948, 1.661], [9.329, 9.567, 1.076], [9.527, 9.06, 5.252], [8.039, 5.293, 0.249]], "W": [[8.929, 3.486, 4.928], [6.856, 5.679, 4.745], [7.525, 10.423, 8.41], [8.136, 1.271, 3.144], [0.892, 7.032, 2.737], [6.294, 2.883, 4.085], [0.993, 1.164, 3.334], [10.785, 7.366, 5.462], [8.929, 1.562, 0.415], [6.28, 1.282, 8.342], [10.441, 0.849, 4.768], [8.674, 8.016, 8.822], [4.699, 10.955, 0.437], [11.129, 9.896, 4.282], [6.892, 0.175, 10.825], [2.881, 1.571, 1.131], [8.825, 0.984, 9.166], [6.764, 3.547, 6.773], [0.451, 6.673, 0.075], [5.702, 8.354, 8.251], [1.904, 8.734, 4.759], [11.392, 8.871, 9.946], [3.619, 2.387, 3.653], [11.048, 4.914, 6.444], [7.823, 8.253, 6.141], [1.174, 4.012, 11.229], [5.033, 1.613, 5.984], [10.721, 5.515, 3.679], [5.093, 6.186, 10.06], [0.213, 1.792, 0.631], [4.45, 4.319, 5.859], [4.794, 10.625, 9.349], [7.797, 5.802, 9.725], [9.115, 10.266, 10.727], [1.609, 10.52, 8.731], [3.373, 9.377, 7.205], [11.213, 0.13, 10.082], [1.964, 1.975, 9.732], [10.671, 2.831, 10.012], [8.748, 5.747, 6.771], [8.182, 10.64, 4.706], [6.295, 5.976, 7.506], [10.322, 2.714, 2.642], [8.866, 3.51, 8.213], [3.741, 6.457, 7.613], [1.437, 4.051, 2.249], [5.966, 0.122, 3.712], [8.057, 1.106, 6.204], [1.002, 10.993, 6.123], [6.279, 6.144, 0.646], [2.138, 11.412, 11.081], [0.337, 3.3, 4.619], [3.019, 6.307, 0.83], [4.417, 3.531, 8.455], [2.412, 5.838, 9.8], [3.482, 0.561, 7.857], [4.51, 1.493, 10.417], [6.41, 8.876, 10.777], [5.772, 10.696, 6.509], [7.523, 3.913, 2.027], [5.899, 1.684, 1.389]], "Zr": [[11.435, 9.143, 1.075], [4.603, 4.953, 2.805], [4.1, 3.941, 11.568], [2.194, 5.713, 4.935], [2.405, 10.339, 2.176], [2.218, 2.119, 6.123], [8.963, 7.527, 0.133], [7.117, 3.263, 10.667], [1.61, 4.184, 7.919], [3.485, 11.177, 4.812], [8.873, 8.065, 3.22], [1.083, 7.626, 7.608], [10.784, 5.911, 9.204], [10.086, 4.601, 0.568], [11.029, 1.794, 7.324], [4.964, 8.078, 5.118], [3.013, 8.557, 10.557], [10.17, 11.429, 2.046], [4.87, 8.497, 1.906], [7.341, 10.348, 1.555], [10.207, 10.152, 7.323]]}}, "structure_relaxed_by_dft": {"cubic_cell_side_angstrom": 11.648, "positions_angstrom": {"N": [[11.627, 11.509, 7.986], [2.818, 7.534, 6.152], [4.653, 5.916, 4.597], [10.575, 8.022, 8.217], [3.542, 9.019, 3.607], [1.075, 7.258, 9.827], [9.216, 4.512, 2.816], [0.809, 9.001, 2.973], [6.932, 8.009, 1.107], [2.583, 5.804, 2.692], [6.978, 7.56, 4.193], [2.883, 0.504, 2.902], [10.572, 6.868, 1.646], [9.289, 9.487, 1.095], [9.493, 8.986, 5.188], [7.949, 5.226, 0.19]], "W": [[8.933, 3.597, 4.882], [6.802, 5.677, 4.823], [7.5, 10.387, 8.391], [8.149, 1.308, 3.171], [0.955, 6.995, 2.674], [6.4, 2.924, 4.167], [0.951, 1.162, 3.321], [10.785, 7.35, 5.395], [8.835, 1.571, 0.422], [6.195, 1.189, 8.325], [10.387, 0.878, 4.779], [8.633, 7.987, 8.804], [4.733, 10.965, 0.503], [11.079, 9.924, 4.257], [6.861, 0.193, 10.819], [2.9, 1.571, 1.143], [8.775, 0.954, 9.124], [6.843, 3.546, 6.94], [0.499, 6.672, 0.082], [5.653, 8.382, 8.289], [1.835, 8.693, 4.785], [11.379, 8.855, 9.922], [3.847, 2.204, 3.564], [11.04, 4.936, 6.424], [7.742, 8.233, 6.075], [1.088, 4.026, 11.307], [5.033, 1.608, 5.993], [10.741, 5.533, 3.606], [5.064, 6.159, 10.004], [0.221, 1.735, 0.633], [4.502, 4.256, 5.875], [4.739, 10.613, 9.357], [7.788, 5.785, 9.694], [9.09, 10.223, 10.712], [1.586, 10.515, 8.711], [3.341, 9.358, 7.193], [11.156, 0.126, 10.063], [2.005, 2.102, 9.673], [10.649, 2.724, 10.085], [8.735, 5.762, 6.818], [8.188, 10.621, 4.734], [6.26, 6.016, 7.474], [10.317, 2.723, 2.578], [8.999, 3.571, 8.25], [3.736, 6.445, 7.614], [1.439, 4.074, 2.243], [6.009, 0.13, 3.812], [8.061, 1.186, 6.205], [1.005, 10.94, 6.082], [6.248, 6.162, 0.622], [2.138, 11.484, 11.002], [0.279, 3.31, 4.588], [3.198, 6.375, 0.821], [4.439, 3.566, 8.474], [2.425, 5.748, 9.785], [3.431, 0.562, 7.816], [4.483, 1.487, 10.436], [6.379, 8.916, 10.81], [5.845, 10.59, 6.427], [7.488, 3.914, 2.001], [5.862, 1.736, 1.463]], "Zr": [[11.396, 9.135, 1.075], [4.615, 4.862, 2.79], [4.089, 3.922, 11.549], [2.255, 5.727, 4.901], [2.377, 10.257, 2.109], [2.244, 2.17, 6.002], [8.969, 7.474, 0.1], [7.078, 3.287, 10.607], [1.615, 4.185, 7.812], [3.489, 11.11, 4.74], [8.747, 8.12, 3.149], [1.042, 7.59, 7.569], [10.78, 5.91, 9.24], [10.034, 4.672, 0.619], [11.096, 1.796, 7.352], [4.854, 8.009, 5.124], [2.933, 8.563, 10.587], [10.131, 11.414, 2.0], [4.948, 8.555, 2.018], [7.359, 10.411, 1.596], [10.175, 10.097, 7.273]]}}, "run_times": ["tight r²SCAN relaxation in our DFT code, 6 runs (98 to 105 atoms): 40 to 105 s each on 16 vCPUs (AMD EPYC, Intel Xeon).", "r²SCAN relaxations in our DFT code at a strain of each sign, 18 runs (98 to 105 atoms): 74 to 272 s each on 16 vCPUs (AMD EPYC, Intel Xeon)."]}